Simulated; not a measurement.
{"formula": "Ca7Cu3", "space_group": "P6_3mc", "property": "relaxed structure and formation energy", "method": {"name": "r²SCAN", "program": "dft", "known_error": "On alloys and other crystals with few anions or none in our tests, it missed measured formation enthalpies by 0.05 eV per atom and volumes by 1.5% on average. Its competing phases and elements may have used any of our builds. Put on one zero, their energies agreed within 0.13 meV per atom in nine of ten, but about one magnetic run in fifty ended in another state."}, "notes": ["A learned potential took the relaxation's first steps, and DFT finished it. No distortion of lower symmetry was looked for, except any that an order of spins or orbitals brings, so the crystal may be unstable against one.", "The hull is built from a list of measured and predicted phases of these elements, in the same method. Most of those were relaxed by a learned potential and then loosely by DFT, which in a few left the potential's cell as it was.", "In our tests the cohesive energies of 22 transition metals missed by 0.4 eV per atom on average, and a compound carries its elements' errors in proportion.", "The states at the Fermi level are averaged over about 0.1 eV.", "A label such as Ca1 counts that element's sites, in the structure's order.", "The formation energy is relative to fcc Ca and fcc Cu.", "Our list of phases has no other structure of this formula, so none was compared."], "values": {"formation_energy_eV_per_atom": -0.034, "energy_above_hull_meV_per_atom": 42, "cohesive_energy_eV_per_atom": 2.66, "band_gap_eV": 0.0, "states_at_fermi_level_per_eV_per_atom": 0.7, "unenhanced_sommerfeld_coefficient_mJ_per_K2_per_mol_of_atoms": 1.65, "density_g_per_cm3": 2.56, "volume_Å3_per_atom": 30.57, "magnetic_order": "none", "dimensions_of_bonding": 3, "is_polar": true, "nearest_neighbours_Å": {"Ca–Cu": 2.95}, "neighbours": {"Ca1": "3 Cu at 2.95 Å and 3 Ca at 3.73 Å", "Ca2": "3 Cu at 3.02 Å and 11 Ca at 3.83 to 4.00 Å [1 more Cu at 3.98 Å]", "Ca3": "4 Cu (2 at 3.01 and 2 at 3.64 Å, the nearest two 96° apart) and 10 Ca at 3.62 to 3.93 Å", "Cu": "8 Ca (6 at 2.95 to 3.02 and 2 at 3.64 Å)"}, "lowest_mixture_of_other_formulas": [{"formula": "Ca2Cu", "space_group": "Pnma", "share_of_atoms": 0.9, "formation_energy_eV_per_atom": -0.084, "structure_is_from": "the Materials Project"}, {"formula": "Ca", "share_of_atoms": 0.1}], "energy_above_that_mixture_meV_per_atom": 42}, "structure": {"cell": {"a": 10.33, "c": 6.616}, "sites": [["Ca", "2b", "1/3", "2/3", 0], ["Ca", "6c", 0.1254, 0.8746, 0.2105], ["Ca", "6c", 0.4586, 0.5414, 0.519], ["Cu", "6c", 0.1885, 0.8115, 0.7875]], "relaxed_in": "r²SCAN", "before_relaxation": {"source": "a guess, made by putting other elements into a known structure and scaling its cell", "space_group": "P6_3mc", "cell": {"a": 10.314, "c": 6.672}, "sites": [["Ca", "2b", "1/3", "2/3", 0], ["Ca", "6c", 0.1253, 0.8747, 0.205], ["Ca", "6c", 0.4574, 0.5426, 0.521], ["Cu", "6c", 0.1883, 0.8117, 0.786]]}}, "notes_on_the_results": {"notes": ["No lower state came from starting with parallel or opposed spins."]}, "run_times": {"relaxation_and_ground_state": ["The learned potential PET-MAD, first guess at the structure, which DFT may not use (20 atoms): 21 s on 4 vCPUs (Intel Xeon).", "r²SCAN single point, 2 runs (20 atoms): 43 s (96 k-points, light settings) and 4.0 min (36 k-points, spin-polarised) on 4 vCPUs (Intel Xeon).", "r²SCAN single point, 10 runs (20 atoms): from 16 s to 80 s (both of those: 96 k-points, spin-polarised, light settings) on 16 vCPUs, summing to 5.5 min.", "r²SCAN relaxation (20 atoms, 96 k-points, 4 steps): 12 s on 16 vCPUs (AMD EPYC).", "r²SCAN single point with band energies (20 atoms, 96 k-points, bands at 68 k-points): 27 s on 16 vCPUs (AMD EPYC).", "Together these used 2.0 vCPU-hours."]}}